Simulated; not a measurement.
{"formula": "MgAu", "space_group": "Pm-3m", "property": "electron–phonon coupling and superconductivity", "method": {"name": "Harmonic phonons and their coupling to the electrons by linear response in r²SCAN, without spin–orbit coupling, and then the isotropic Eliashberg equations, with an assumed μ* of 0.13, the conventional value (arXiv:cond-mat/9604124), which we take at the phonons' root mean square energy", "program": "dft", "known_error": "In our tests on 39 superconductors it gave 0.3 to 5.5 times the measured transition temperature, and typically 1.3 times, on 20 its λ was typically 1.5 times the value inferred from experiment, and a few metals that hardly superconduct, or don't, got transitions of up to 12 K."}, "notes": ["The mesh of phonons stands for a supercell 14 Å wide. The electrons' smearing of 0.4 eV, with which the phonons were calculated, can hide a weak charge-density wave. For the sums over the Fermi surface, the phonons and their coupling were interpolated onto a much denser mesh.", "Spin–orbit coupling is left out, which may matter with Au.", "A transition temperature of zero means that none was found down to 0.1 K.", "Our own script gets the gap at 0 K, which is Δ and not 2Δ, from the isotropic transition by Mitrović's fit, the coherence length from that gap, and the penetration depth from λ and the plasma energy, as means over directions for a crystal without defects."], "caution": "Some of these results are doubtful; see the notes after them.", "values": {"electron_phonon_coupling_lambda": 0.39, "lambda_by_the_element_that_moves": {"Mg": 0.07, "Au": 0.32}, "three_lowest_branches_share_of_lambda_percent": 84, "most_strongly_coupled_share_of_the_zone_that_gives_half_of_lambda_percent": 38, "superconducting_temperature_K": 0.13, "superconducting_temperature_at_other_mu_star_K": {"0.10": 0.3, "0.16": 0}, "superconducting_temperature_anisotropic_K": 0.21, "superconducting_temperature_by_mcmillans_formula_K": 0.14, "superconducting_temperature_by_allen_and_dynes_formula_K": 0.15, "superconducting_gap_meV": 0.02, "london_penetration_depth_nm": 26, "coherence_length_nm": 11000, "sommerfeld_coefficient_with_phonon_enhancement_mJ_per_K2_per_mol_of_formula_units": 1.7, "states_of_both_spins_at_fermi_level_per_eV_per_atom": 0.26, "plasma_energy_eV": 9.0, "root_mean_square_fermi_speed_1e6_m_per_s": 1.43, "coupling_weighted_logarithmic_mean_phonon_energy_meV": 8.1, "coupling_weighted_root_mean_square_phonon_energy_meV": 14, "lambda_times_mean_square_phonon_energy_meV2": 73, "phonon_energy_below_which_half_of_lambda_lies_meV": 6.9, "highest_phonon_energy_meV": 34}, "structure": {"cell": {"a": 3.271}, "sites": [["Mg", "1a", 0, 0, 0], ["Au", "1b", 0.5, 0.5, 0.5]], "relaxed_in": "r²SCAN", "starting_structure": "a measured one from the Crystallography Open Database"}, "ground_state": {"method": "r²SCAN", "program": "dft", "energy_above_hull_meV_per_atom": 0, "magnetic_order": "none"}, "notes_on_the_results": {"notes": ["The anisotropic transition temperature is from equations that let the gap vary over the Fermi surface, and follow the density of states away from the Fermi level. At a quarter of that temperature, the middle 90% of the states at the Fermi level have gaps of 0.013 to 0.040 meV, a spread of 99% of their mean. With a transition under 1 K, that spread is unsure, and isn't among the values.", "With an eighth of the points on the mesh for the Fermi surface, λ comes out within 1%, and the transition within 0.1 K. The full mesh's density of states is within 3% of the converged one. The phonons' own mesh wasn't refined. At q = (0.5, 0, 0) and q = (0.5, 0.5, 0) in the reciprocal axes of the cell that is given, where a distortion would double the primitive cell, the phonons are merely interpolated, so an instability there could be missed.", "The remaining notes are on the crystal's structure and ground state.", "Learned potentials relaxed some other structures of this formula and put them higher, and DFT didn't calculate them, so one may still be lower."]}, "run_times": {"this_property": ["r²SCAN single point (2 atoms, 256 k-points): 5 s on 4 vCPUs (AMD EPYC).", "r²SCAN relaxation, 2 runs (2 atoms, 2 steps): 7 s (2,916 k-points) and 9 s (6,912 k-points) on 4 vCPUs (AMD EPYC).", "r²SCAN DFPT electron–phonon coupling with its ground state, Boltzmann resistivity and Eliashberg equations (2 atoms, 1,458 k-points, 54-point q-mesh, 35,152-point fine k- and q-mesh): 4.2 min on 16 vCPUs (AMD EPYC).", "Together these used 68 vCPU-minutes."]}}